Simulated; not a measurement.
{"formula": "CaCuP4O12", "space_group": "C2/c", "property": "electric field gradients and quadrupole couplings", "method": {"name": "r²SCAN+U (U = 3 eV on Cu)", "program": "dft", "known_error": "In our tests on 74 crystals, none a known magnet or with a U, 83 quadrupole couplings lay typically 10% from the measured ones, but small ones can be far off, and in four salts with nearly degenerate d orbitals Fe's Mössbauer splittings were mostly 1.6 to 3 times too large."}, "notes": ["The gradients are for atoms at rest. Vzz is the tensor's principal value of largest size. A coupling is the size of eQVzz/h, for the isotope's tabulated quadrupole moment Q (Stone, IAEA, INDC(NDS)-0833, 2021). A site's number counts its element's sites in the structure's order.", "The gradients are those of the magnetic state, whose order, uneven filling of the orbitals or slight distortion can give a site a gradient or an asymmetry that the structure's symmetry forbids. Where it makes a site's atoms differ, the largest is given. An NQR line leaves out the hyperfine field of that order, which would split it.", "The remaining notes are on the crystal's structure and ground state.", "In our tests on ten oxides and oxychlorides of divalent Cu, the gap in r²SCAN with a U missed measured ones by 0.4 eV on average, and was from 1.0 too narrow to 0.4 too wide.", "r²SCAN+U can choose the wrong magnetic order, or give one to a crystal that really has none."], "caution": "Some of these results are doubtful; see the notes after them.", "structure": {"cell": {"a": 12.216, "b": 8.676, "c": 9.731, "beta": 117.63}, "sites": [["Ca", "4e", 0, 0.5534, 0.25], ["Cu", "4c", 0.25, 0.25, 0], ["P", "8f", 0.0061, 0.2184, 0.4704], ["P", "8f", 0.1917, -0.0023, 0.6907], ["O", "8f", 0.0432, 0.3595, 0.4193], ["O", "8f", 0.0495, 0.2332, 0.9211], ["O", "8f", 0.087, 0.1199, 0.1785], ["O", "8f", 0.1234, 0.1063, 0.5431], ["O", "8f", 0.2147, 0.4081, 0.8395], ["O", "8f", 0.241, 0.0825, 0.8382]], "relaxed_in": "r²SCAN+U (U = 3 eV on Cu)", "starting_structure": "a calculated one from the Materials Project"}, "values": {"sites": {"Ca": {"Vzz_1e21_V_per_m2": 2.94, "asymmetry": 0.99, "isotope": "43Ca", "quadrupole_coupling_size_MHz": 2.9, "highest_NQR_line_MHz": 0.555}, "Cu": {"Vzz_1e21_V_per_m2": 27.6, "asymmetry": 0.28, "Vzz_axis": "towards a neighbouring O", "isotope": "63Cu", "quadrupole_coupling_size_MHz": 147, "highest_NQR_line_MHz": 74.5}, "P1": {"Vzz_1e21_V_per_m2": -7.58, "asymmetry": 0.53}, "P2": {"Vzz_1e21_V_per_m2": -6.47, "asymmetry": 0.67}, "O1": {"Vzz_1e21_V_per_m2": 8.03, "asymmetry": 0.12, "isotope": "17O", "quadrupole_coupling_size_MHz": 4.97, "highest_NQR_line_MHz": 1.49}, "O2": {"Vzz_1e21_V_per_m2": 8.35, "asymmetry": 0.34, "isotope": "17O", "quadrupole_coupling_size_MHz": 5.17, "highest_NQR_line_MHz": 1.52}, "O3": {"Vzz_1e21_V_per_m2": 13.3, "asymmetry": 0.43, "isotope": "17O", "quadrupole_coupling_size_MHz": 8.24, "highest_NQR_line_MHz": 2.39}, "O4": {"Vzz_1e21_V_per_m2": 14.1, "asymmetry": 0.26, "isotope": "17O", "quadrupole_coupling_size_MHz": 8.71, "highest_NQR_line_MHz": 2.58}, "O5": {"Vzz_1e21_V_per_m2": 9.82, "asymmetry": 0.55, "isotope": "17O", "quadrupole_coupling_size_MHz": 6.08, "highest_NQR_line_MHz": 1.73}, "O6": {"Vzz_1e21_V_per_m2": 9.76, "asymmetry": 0.07, "isotope": "17O", "quadrupole_coupling_size_MHz": 6.04, "highest_NQR_line_MHz": 1.81}}}, "ground_state": {"method": "r²SCAN+U", "program": "dft", "energy_above_hull_meV_per_atom": 10, "magnetic_order": "antiferromagnetic"}, "notes_on_the_results": {"notes": ["By Löwdin's projections, Cu's d orbitals hold 9.17 electrons, and dxy + dx²−y² − (dxz + dyz)/2 − dz² is +0.76, with z along the axis of Vzz. These counts move charge from anions to cations, so they compare only between sites with like neighbours, and to about 0.03 electron. A positive imbalance makes Vzz more positive, but uneven p orbitals, which aren't counted, often outweigh it.", "Where the asymmetry is near 1, Vzz's sign and axis say little.", "The remaining notes are on the crystal's structure and ground state.", "The electrons with a U may settle in several states, and this is the lowest that a search found in this cell."]}, "run_times": {"this_property": ["r²SCAN+U single point with electric field gradients (36 atoms, 84 k-points, spin-polarised): 86 s on 16 vCPUs (AMD EPYC).", "r²SCAN+U single point (36 atoms, 84 k-points, spin-polarised): 1.7 min on 16 vCPUs (AMD EPYC).", "Together these used 50 vCPU-minutes."]}}